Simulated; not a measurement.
{"formula": "Cs3CoBr5", "space_group": "I4/mcm", "property": "surface energy and band edges", "of": {"face": "(1 0 1)", "termination": "half a plane of Br, with Br at 0.09 Å and Cs at 1.27 Å beneath it as cut"}, "method": {"name": "r²SCAN+U+rVV10 (U = 2.3 eV on Co) on a slab, with HSE06 for the band edges that are marked so", "program": "dft", "known_error": "Magnets with a gap are untested, and on ten faces of other crystals ionisation energies were on average 0.8 eV too low in r²SCAN and 0.4 eV off in HSE06, and up to 1.7 and 1.1 too low. No slab in those tests had a U."}, "notes": ["The slab was started in the crystal's magnetic order, and no other was tried at the face.", "The band edges are the crystal's own, and leave out the face's states in the gap.", "The moments are sizes, for each element's outermost atoms, however deep those lie. Each is within a sphere whose radius is about 0.4 of its atom's shortest bond, so a change in that bond at the face changes the value by that alone.", "The cut leaves half of one plane on each side, and a face that ends in a whole plane can have very different values.", "The cut breaks 15.4 Cs–Br (3.54 to 3.90 Å) bonds per nm², for the two new faces together.", "In the slab's middle, the orbitals that have a U started from the crystal's own filling. Near its faces they went on from a thinner slab's, which had started from that too. The free atoms were slightly shaken. The outer ions' other fillings weren't searched, and one may lie lower.", "The slab is bare and stoichiometric. A learned potential (PET-OMat) chose its cut and starting positions, from which r²SCAN+U+rVV10 relaxed it, with its middle held. A reconstruction may have been missed.", "The remaining notes are on the crystal's structure and ground state.", "In our tests on five chlorides and bromides, the gap in r²SCAN with a U was up to 1.5 eV too narrow.", "r²SCAN+U+rVV10 can choose the wrong magnetic order, or give one to a crystal that really has none."], "caution": "Some of these results are doubtful; see the notes after them.", "structure": {"cell": {"a": 9.471, "c": 15.133}, "sites": [["Cs", "4a", 0, 0, 0.25], ["Cs", "8h", 0.1577, 0.6577, 0], ["Co", "4b", 0, 0.5, 0.25], ["Br", "4c", 0, 0, 0], ["Br", "16l", 0.1453, 0.6453, 0.3437]], "relaxed_in": "r²SCAN+U+rVV10 (U = 2.3 eV on Co)", "starting_structure": "a measured one from the Crystallography Open Database", "slab": {"atoms": 108, "thickness_A": 24.1, "surface_cell": {"a": 10.1, "b": 16.78, "gamma": 94.2}}}, "values": {"surface_energy_J_per_m2": 0.24, "ionisation_energy_eV": 6.56, "electron_affinity_eV": 3.48, "ionisation_energy_hse06_eV": 7.03, "electron_affinity_hse06_eV": 2.98, "gap_at_face_eV": 2.15, "filled_surface_states_above_valence_top_eV": 0.83, "empty_surface_states_below_conduction_bottom_eV": 0.11, "tensile_surface_stress_averaged_over_directions_N_per_m": 0.1, "outer_atoms_move_out_from_slab_middle_A": {"Br": -0.17}, "moment_within_spheres_of_topmost_atoms_μB": {"Co": 2.59}, "their_moment_within_spheres_in_the_crystal_μB": {"Co": 2.59}}, "ground_state": {"method": "r²SCAN+U+rVV10", "program": "dft", "energy_above_hull_meV_per_atom": 0, "magnetic_order": "ferromagnetic", "kind_of_order_is_decided_in_this_method": false}, "notes_on_the_results": {"notes": ["In HSE06 the crystal and the slab may have their open shells in different states, so its band edges are less sure.", "The remaining notes are on the crystal's structure and ground state.", "The magnetic order is undecided, since the lowest states are too close to rank with confidence.", "The gap depends on the order: in r²SCAN+U+rVV10 and on the same k-points, another state, with opposed spins and no net moment, has a gap that is 0.08 eV wider."]}, "run_times": {"this_property": ["The learned potential PET-OMat, first guess at the structure, which DFT may not use (18 atoms): 9 s on 4 vCPUs (AMD EPYC).", "The learned potential PET-OMat, screening and relaxations of candidate slabs, 3 runs (at most 96 atoms): from 78 s (1 face) to 5.7 min (13 faces) on 16 vCPUs (AMD EPYC), summing to 8.7 min.", "r²SCAN+U+rVV10 relaxation in a fixed cell, 11 runs (spin-polarised): from 34 s (18 atoms, 16 k-points, 4 steps) to 5.0 min (90 atoms, 4 k-points, cell with vacuum, 4 steps) on 16 vCPUs (AMD EPYC), summing to 25 min.", "r²SCAN+U+rVV10 single point, 15 runs (spin-polarised): from 13 s (18 atoms, 36 k-points) to 4.2 min (108 atoms, 4 k-points, cell with vacuum) on 16 vCPUs (AMD EPYC), summing to 23 min.", "r²SCAN+U+rVV10 single point (18 atoms, 16 k-points, spin-polarised): 32 s on 4 vCPUs (AMD EPYC).", "r²SCAN+U+rVV10 single point with band energies, 4 runs (bands at 14 k-points, spin-polarised, cell with vacuum): from 3.6 min (54 atoms, 4 k-points) to 12 min (108 atoms, 4 k-points) on 16 vCPUs (AMD EPYC), summing to 30 min.", "r²SCAN+U+rVV10 single point with band energies, 2 runs (18 atoms, bands at 1 k-point, spin-polarised): 19 s (2×2×2 k-mesh) and 22 s (16 k-points) on 4 vCPUs (AMD EPYC).", "HSE06 single point with band energies (18 atoms, 2×2×2 k-mesh, bands at 1 k-point, spin-polarised): 26 s on 16 vCPUs (AMD EPYC).", "HSE06 single point, 2 runs (2 k-points, spin-polarised, cell with vacuum): 34 min (54 atoms) and 2.9 h (72 atoms) on 32 vCPUs.", "HSE06 single point, unfinished, 2 runs (36 atoms, 4 k-points, spin-polarised, cell with vacuum): 6.3 to 13 h each on 16 vCPUs (AMD EPYC).", "Together these used 436 vCPU-hours.", "These runs were for 4 cuts of its faces together."]}}